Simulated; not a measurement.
{"formula": "TiMo(PO4)3", "space_group": "R3c", "property": "dielectric response", "method": {"name": "r²SCAN+U (U = 1.4 eV on Ti and 2.7 eV on Mo) finite displacements for the vibrations and the Born charges, by forces and Berry phases, and HSE06 perturbation theory for the electronic permittivity, at 0 K, in its magnetic order", "program": "dft", "known_error": "In our tests of this method on magnetic insulators in which HSE06 gave a value, most of them with a U, the electronic permittivity was typically 5% from the measured one (12 crystals, whose mean errors reached 10%), and the static one typically 7% (15, many measured at room temperature, whose mean errors reached 21%), but no tested crystal had a moment on a 4d or 5d metal."}, "notes": ["Perturbation theory here doesn't take r²SCAN with spin, so the electronic permittivity is HSE06's, on the same structure.", "The indices and the reflectance, at normal incidence, hold well below the gap and above the vibrations, and the polarisability is by Clausius and Mossotti's relation. A single permittivity is a mean over directions, and the single index and the reflectance follow from the mean electronic permittivity. The principal indices are listed lowest first, and the birefringence is their spread.", "Tensors have x along a and y in the plane of a and b, and a Born tensor is that of the atom at its site's listed position, with a row for each direction of the field. An element's sites are numbered in the structure's order.", "The listed frequencies are harmonic, at Γ and transverse, with each degenerate set given once, and a negative one is imaginary. Stability away from Γ wasn't calculated.", "The remaining notes are on the crystal's structure and ground state.", "The gap in r²SCAN+U may be too narrow, but a U on Mo or W can also open a gap in a crystal that is really a metal.", "r²SCAN+U can choose the wrong magnetic order, or give one to a crystal that really has none.", "A U can give moments to a compound with one d electron that really has none, as it does the metal SrVO₃, and VO₂, whose ions really pair."], "caution": "Some of these results are doubtful; see the notes after them.", "values": {"static_permittivity": null, "electronic_permittivity": 3.54, "ionic_permittivity": null, "refractive_index": 1.88, "principal_refractive_indices": [1.841, 1.902, 1.902], "birefringence": 0.061, "reflectance_below_the_gap": 0.094, "electronic_polarisability_Å3_per_formula_unit": 25.2, "static_permittivity_tensor": null, "electronic_permittivity_tensor": [[3.62, 0, 0], [0, 3.62, 0], [0, 0, 3.39]], "born_charges_e": [{"site": "Ti", "mean": 6.36, "tensor": [[6.52, -0.53, 0], [0.53, 6.52, 0], [0, 0, 6.03]]}, {"site": "Mo", "mean": 7.17, "tensor": [[7.32, -0.01, 0], [0.01, 7.32, 0], [0, 0, 6.87]]}, {"site": "P", "mean": 5.16, "tensor": [[5.48, -0.27, 0.37], [-0.47, 5.37, -0.18], [1.7, 0.57, 4.64]]}, {"site": "O1", "mean": -2.28, "tensor": [[-1.78, 0.9, 0.91], [0.75, -2.49, -1.4], [0.51, -1.29, -2.56]]}, {"site": "O2", "mean": -2.63, "tensor": [[-1.72, 0.94, 0.48], [1.32, -4.38, -1.62], [0.85, -1.83, -1.8]]}, {"site": "O3", "mean": -2.29, "tensor": [[-1.63, -0.88, -1.01], [-0.75, -2.43, -1.7], [-0.73, -1.62, -2.81]]}, {"site": "O4", "mean": -2.47, "tensor": [[-1.74, -1.2, -0.57], [-1.02, -3.9, -1.07], [-0.82, -1.44, -1.77]]}], "infrared_active_frequencies_cm-1": [-326, 35, 69, 130, 135, 151, 161, 174, 176, 176, 185, 219, 231, 245, 270, 275, 293, 308, 309, 326, 326, 354, 365, 403, 409, 417, 438, 444, 514, 553, 560, 578, 599, 601, 606, 618, 656, 796, 915, 918, 938, 986, 1057, 1061, 1067, 1084, 1094, 1108, 1225], "permittivity_that_each_adds": null, "other_optical_frequencies_cm-1": [54, 155, 173, 208, 262, 280, 328, 377, 438, 466, 555, 579, 668, 997, 1090, 1185, 1277], "highest_polar_longitudinal_frequency_cm-1": 1263}, "structure": {"cell": {"a": 8.633, "c": 21.44}, "sites": [["Ti", "6a", 0, 0, -0.0004], ["Mo", "6a", 0, 0, 0.2201], ["P", "18b", 0.0029, 0.2859, 0.1096], ["O", "18b", 0.0205, 0.1927, 0.0527], ["O", "18b", 0.0283, 0.1961, 0.772], ["O", "18b", 0.1573, 0.468, 0.8361], ["O", "18b", 0.1657, 0.4708, 0.1157]], "relaxed_in": "r²SCAN+U (U = 1.4 eV on Ti and 2.7 eV on Mo)", "starting_structure": "a calculated one from the Materials Project"}, "ground_state": {"method": "r²SCAN+U", "program": "dft", "energy_above_hull_meV_per_atom": 19, "magnetic_order": "antiferromagnetic", "kind_of_order_is_decided_in_this_method": false}, "notes_on_the_results": {"notes": ["The static permittivity is too unsure to count as a result. A vibration at Γ is imaginary, at 326i cm⁻¹, so in r²SCAN+U the crystal would distort, unless zero-point motion or heat holds it. The ions' response holds only at a minimum. Moving the atoms along the vibration at 326i cm⁻¹ would lower the space group to Cc, or further, depending on how its components are combined. From the electrons and the real vibrations alone, the static permittivity would be 27.9 in the plane of a and b and 12.0 along c, with a mean of 22.6. That leaves out a polar vibration that came out imaginary or at zero, so a real crystal's value may be far higher for a field along that vibration's dipole.", "The lowest optical vibration's kinetic energy is 98% O, and the highest one's 66% O and 34% P.", "By site, the lowest vibration's kinetic energy is 59% O2 and 34% O3.", "Where the gap without exact exchange is narrow or closed, as it is here, HSE06's electronic permittivity can be far off.", "For comparison, the crystal was relaxed again and calculated wholly in PBEsol, with a U of 4.38 eV on Mo. Its volume there is 0.7% larger. Its gap on the k-mesh is then 1.39 eV. That gives a mean electronic permittivity of 4.21 and no firm static one, with the lowest vibration at 262i cm⁻¹. That relaxation, and any run in PBEsol with phonons or Berry phases, count in this record's times, but not in its values.", "The remaining notes are on the crystal's structure and ground state.", "The magnetic order is undecided, since the lowest states are too close to rank with confidence.", "The gap depends on the order: in r²SCAN+U and on the same k-points, another state, with a net moment of 1.0 μB per formula unit, has a gap that is 0.32 eV narrower."]}, "run_times": {"this_property": ["r²SCAN+U finite-difference Γ-point phonons with their ground state (34 atoms, 4×4×4 k-mesh, spin-polarised): 1.9 h on 16 vCPUs (Intel Xeon).", "r²SCAN+U single point with Berry-phase polarisation, 35 runs (34 atoms, 5×5×5 k-mesh, spin-polarised): 30 s to 6.1 min each on 16 vCPUs, summing to 85 min.", "HSE06 single point (34 atoms, 16 k-points, spin-polarised): 2.5 min on 16 vCPUs (Intel Xeon).", "HSE06 DFPT permittivity and Born charges with their ground state (34 atoms, 16 k-points, spin-polarised): 26 min on 32 vCPUs (Intel Xeon).", "PBEsol+U single point, 2 runs (34 atoms, 3×3×3 k-mesh, spin-polarised): 20 to 33 s each on 4 vCPUs (Intel Xeon).", "PBEsol+U single point (34 atoms, 108 k-points, spin-polarised): 41 s on 16 vCPUs (Intel Xeon).", "PBEsol+U search for the lowest filling of the orbitals (34 atoms, 9 k-points, spin-polarised, light settings): 2.2 min on 4 vCPUs (Intel Xeon).", "PBEsol+U relaxation (34 atoms, 3×3×3 k-mesh, spin-polarised, 7 steps): 44 s on 16 vCPUs (Intel Xeon).", "PBEsol+U single point with band energies, 2 runs (34 atoms, 108 k-points, spin-polarised): 45 s (bands at 3 k-points) and 1.8 min (bands at 43 k-points) on 16 vCPUs (Intel Xeon).", "PBEsol+U DFPT Γ-point phonons, permittivity and Born charges with their ground state (34 atoms, 4×4×4 k-mesh, further k-points of its own for the field's response, spin-polarised): 10 min on 16 vCPUs (Intel Xeon).", "Together these used 71 vCPU-hours."]}}